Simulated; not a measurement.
{"formula": "MgCr2O4", "space_group": "Cmcm", "property": "relaxed structure and ground state", "method": {"name": "AM05", "program": "VASP 6.6.1", "in_general": "The crystal is relaxed with density functional theory in VASP, a plane-wave PAW code, using AM05, a GGA functional, with spin. DFT starts from a learned potential's guess (PET-MAD or PET-OMat) where that lies near the starting structure, and from the starting structure too where the guess goes far. A few collinear magnetic orders are tried wherever a moment survives, and the relaxation keeps the starting symmetry unless such an order lowers it. All this is at 0 K, for perfectly ordered crystals, without zero-point energy, spin–orbit coupling, a Hubbard U or long-range dispersion forces. VASP gives the energies, forces and stresses, and our own optimiser moves the atoms and the cell, with the stress corrected for the finite cutoff."}, "values": {"volume_Å3_per_atom": 9.15, "density_g_per_cm3": 4.99, "band_gap_eV": 1.22, "least_direct_gap_eV": 1.31, "magnetic_order": "antiferromagnetic", "net_spin_moment_μB_per_formula_unit": 0.0, "largest_atomic_spin_moment_μB": 2.2}, "structure": {"cell": {"a": 2.785, "b": 9.51, "c": 9.668}, "sites": [["Mg", "4c", 0, 0.1127, 0.25], ["Cr", "8f", 0, 0.3664, 0.0721], ["O", "4a", 0, 0, 0], ["O", "4c", 0, 0.459, 0.25], ["O", "8f", 0, 0.2731, 0.6144]], "relaxed_in": "AM05", "starting_structure": "a calculated one from the Materials Project", "before_relaxation": {"space_group": "Cmcm", "cell": {"a": 2.926, "b": 9.672, "c": 9.829}, "sites": [["Mg", "4c", 0, 0.1092, 0.25], ["Cr", "8f", 0, 0.3668, 0.0717], ["O", "4a", 0, 0, 0], ["O", "4c", 0, 0.4633, 0.25], ["O", "8f", 0, 0.2703, 0.6136]]}}, "notes_on_the_results": {"notes": ["Relaxed MgCr₂O₄: space group Cmcm, 14 atoms in the primitive cell, 9.15 Å³ per atom, 4.99 g/cm³", "Neighbours: Mg has 8 O (2 at 2.02, 4 at 2.20 and 2 at 2.64 Å). Cr has 6 O (1 at 1.93, 2 at 1.97 and 3 at 2.01 Å) [CrO₆ octahedron, angles 84 to 97°]. O1 has 4 Cr at 2.01 Å and 2 Mg at 2.64 Å. O2 has 2 Cr at 1.93 Å and 2 Mg at 2.02 Å. O3 has 3 Cr (2 at 1.97 and 1 at 2.01 Å) and 2 Mg at 2.20 Å. The shortest Mg–Mg distance is 2.79 Å, Cr–Cr 2.79 Å and Mg–Cr 2.96 Å.", "Elemental O couldn't be calculated in AM05, so there is no formation energy.", "Magnetism: antiferromagnetic, with no net moment. Spins are opposed in all of the Cr–Cr pairs at 2.79 Å and in none at 2.90 Å. The pairs that O bridges at over 140° are Cr–O–Cr at 4.02 Å (180°), all opposed. The moments within atomic spheres, whose radii are about 0.4 of each atom's shortest bond and so grow with it, are Cr ±2.20, O2 ±0.03 μB.", "This is the lowest state found from 14 collinear starts. On the structure relaxed from parallel spins, rougher runs with fewer k-points give the states these energies in meV per Cr, by the share of Cr–Cr pairs that are opposed: all at 2.88 Å, none at 3.42 Å and none at 4.08 Å, −106; this order (2/3 at 2.88 Å, none at 3.42 Å and all at 4.08 Å), −105; 2/3 at 2.88 Å, all at 3.42 Å and all at 4.08 Å, −100; all at 2.88 Å, all at 3.42 Å and none at 4.08 Å, −100; parallel, 0. With each relaxed and with the full k-points, this state lies 142 meV per Cr below parallel spins. The order that is lowest in the list ends 5.7 meV per Cr above this one. In the rougher runs, another order has nearly this one's energy, and a gap in AM05 that is about 0.3 eV narrower. The list leaves out further states, from −67 up.", "This order strains the crystal by up to 0.3% and shifts atoms by up to 0.02 Å, which is averaged out in the structure above.", "Band gap (AM05): 1.22 eV, indirect. The least direct gap is 1.31 eV. That is in the zone of the magnetic cell, which is twice as large as the crystal's primitive cell and folds its bands."]}, "run_times": {"this_calculation": ["VASP, AM05 single point, 10 runs (14 atoms): from 30 s (80 k-points, light settings) to 2.7 min (192 k-points, spin-polarised) on 16 vCPUs, summing to 15 min.", "VASP, AM05 single point, 11 runs (28 atoms, spin-polarised): from 2.5 min (48 k-points, light settings) to 7.2 min (90 k-points) on 32 vCPUs, summing to 40 min.", "The learned potential PET-OMat, finite-difference Hessian to precondition DFT's relaxation, 4 runs: from 14 s (14 atoms) to 17 s (28 atoms) on 4 vCPUs (AMD EPYC), summing to 63 s.", "VASP, AM05 relaxation (14 atoms, 80 k-points, spin-polarised, 4 steps): 8.6 min on 16 vCPUs (AMD EPYC).", "VASP, AM05 relaxation, 3 runs (28 atoms, spin-polarised): from 8.0 min (18 k-points, 5 steps) to 13 min (40 k-points, 4 steps) on 32 vCPUs, summing to 35 min.", "VASP, AM05 single point with band energies (28 atoms, 90 k-points, bands at 154 k-points, spin-polarised): 34 min on 32 vCPUs (AMD EPYC).", "Together these used 65 vCPU-hours."]}}